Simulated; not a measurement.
{"formula": "Sc4SnC2S", "space_group": "P-6m2", "property": "relaxed structure and formation energy", "method": {"name": "r²SCAN", "program": "dft", "known_error": "On alloys and other crystals with few anions or none in our tests, it missed measured formation enthalpies by 0.05 eV per atom and volumes by 1.5% on average. Its competing phases and elements may have used one too. Put on one zero, their energies agreed within 0.13 meV per atom in nine of ten, but about one magnetic run in fifty ended in another state."}, "notes": ["A learned potential took the relaxation's first steps, and DFT finished it. No distortion of lower symmetry was looked for, except any that an order of spins or orbitals brings, so the crystal may be unstable against one.", "The values with spin–orbit coupling rest on a further run, with no atom moved. All the others leave it out.", "The hull is built from a list of measured and predicted phases of these elements, in the same method. Most of those were relaxed by a learned potential and then loosely by DFT, which in a few left the potential's cell as it was.", "In our tests the cohesive energies of 22 transition metals missed by 0.4 eV per atom on average, and a compound carries its elements' errors in proportion.", "The states at the Fermi level are averaged over about 0.1 eV.", "A label such as Sc1 counts that element's sites, in the structure's order.", "Our list of phases has no other structure of this formula, so none was compared."], "values": {"formation_energy_eV_per_atom": -1.164, "energy_above_hull_meV_per_atom": 5, "cohesive_energy_eV_per_atom": 5.86, "band_gap_eV": 0.0, "states_at_fermi_level_per_eV_per_atom": 0.19, "unenhanced_sommerfeld_coefficient_mJ_per_K2_per_mol_of_atoms": 0.45, "density_g_per_cm3": 4.37, "volume_Å3_per_atom": 16.84, "magnetic_order": "none", "formation_energy_with_spin_orbit_eV_per_atom": -1.164, "band_gap_with_spin_orbit_eV": 0.0, "states_at_fermi_level_with_spin_orbit_per_eV_per_atom": 0.19, "dimensions_of_bonding": 3, "is_polar": false, "nearest_neighbours_Å": {"Sc–C": 2.3, "Sc–S": 2.64, "Sc–Sn": 3.17}, "neighbours": {"Sc1": "3 C at 2.33 Å, 3 S at 2.64 Å and 10 Sc (3 at 3.13, 6 at 3.41 and 1 at 3.52 Å) [ScC₃S₃ octahedron, angles 80 to 94°]", "Sc2": "3 C at 2.30 Å, 9 Sc (3 at 3.13 and 6 at 3.41 Å) and 3 Sn at 3.17 Å", "Sn": "6 Sc at 3.17 Å and 6 Sn at 3.41 Å [anticuboctahedron]", "C": "6 Sc (3 at 2.30 and 3 at 2.33 Å)", "S": "6 Sc at 2.64 Å"}, "lowest_mixture_of_other_formulas": [{"formula": "Sc2CS", "space_group": "R-3m", "share_of_atoms": 0.5, "formation_energy_eV_per_atom": -1.551, "structure_is_from": "Alexandria"}, {"formula": "Sc2SnC", "space_group": "P6_3/mmc", "share_of_atoms": 0.5, "formation_energy_eV_per_atom": -0.786, "structure_is_from": "OQMD"}], "energy_above_that_mixture_meV_per_atom": 5}, "structure": {"cell": {"a": 3.413, "c": 13.357}, "sites": [["Sc", "2g", 0, 0, 0.3682], ["Sc", "2h", "1/3", "2/3", 0.1864], ["Sn", "1a", 0, 0, 0], ["C", "2i", "2/3", "1/3", 0.275], ["S", "1d", "1/3", "2/3", 0.5]], "relaxed_in": "r²SCAN", "before_relaxation": {"source": "a calculated one from the Open Quantum Materials Database", "space_group": "P-6m2", "cell": {"a": 3.411, "c": 13.435}, "sites": [["Sc", "2g", 0, 0, 0.3691], ["Sc", "2h", "1/3", "2/3", 0.188], ["Sn", "1a", 0, 0, 0], ["C", "2i", "2/3", "1/3", 0.2759], ["S", "1d", "1/3", "2/3", 0.5]]}}, "notes_on_the_results": {"notes": ["Through its 3 C and 3 S, Sc1 shares a face with 1 Sc, edges with 9 Sc, and corners with 9 Sc (Sc–C/S–Sc 136 to 179°). Through its 3 C, Sc2 shares edges with 3 Sc, and corners with 9 Sc (Sc–C–Sc 96 to 179°). That count leaves out Sn.", "The formation energy is relative to hcp Sc (ferromagnetic in r²SCAN, unlike the real metal; the moments lower that metal by about 40 meV per Sc atom), grey Sn, graphite and orthorhombic S₈.", "No lower state came from starting with parallel spins."]}, "run_times": {"relaxation_and_ground_state": ["The learned potential PET-MAD, first guess at the structure, which DFT may not use (8 atoms): 18 s on 4 vCPUs (AMD EPYC).", "r²SCAN single point, 5 runs (8 atoms): from 9 s (300 k-points, light settings) to 21 s (900 k-points) on 4 vCPUs (AMD EPYC), summing to 71 s.", "r²SCAN relaxation (8 atoms, 363 k-points, 5 steps): 18 s on 4 vCPUs (AMD EPYC).", "r²SCAN single point with band energies (8 atoms, 432 k-points, bands at 144 k-points): 24 s on 4 vCPUs (AMD EPYC).", "r²SCAN single point with density of states (8 atoms, 243 k-points, 1,944-point k-mesh for the density of states): 19 s on 4 vCPUs (AMD EPYC).", "r²SCAN+SOC single point with density of states (8 atoms, 243 k-points, 1,944-point k-mesh for the density of states): 24 s on 16 vCPUs (AMD EPYC).", "Together these used 16 vCPU-minutes."]}}